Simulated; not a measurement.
{"formula": "Sc2Ru5SnB2", "space_group": "P4/mbm", "property": "Bader charges", "method": {"name": "r²SCAN, with Bader's analysis of the density", "program": "our DFT code", "known_error": "In our tests on over 100 crystals, our DFT code's and VASP's mean charges of an element differed by 0.01 e in the median, and by about 0.3 e at most, in perchlorates, where our DFT code's match a calculation with all the electrons."}, "notes": ["Sites are numbered by element in the order of the structure's list, and are given only where an element's atoms differ by 0.05 e or more.", "A Bader charge is not an oxidation state: in a salt it's usually smaller, and in an alloy it also counts how the atoms share the space.", "Our own script averages the atoms' charges, and gives any maximum of the density on a bond between two like atoms of a non-metal or metalloid to those atoms.", "Electrons between the atoms, as in an electride, count as an atom's unless the density has a maximum there.", "The values leave out spin–orbit coupling."], "structure": {"cell": {"a": 9.48, "c": 3.061}, "sites": [["Sc", "4g", 0.1753, 0.6753, 0], ["Ru", "2c", 0, 0.5, 0.5], ["Ru", "8j", 0.0712, 0.2221, 0.5], ["Sn", "2a", 0, 0, 0], ["B", "4g", 0.378, 0.878, 0]], "relaxed_in": "r²SCAN", "starting_structure": "a calculated one from the Alexandria database"}, "values": {"mean_charges_e": {"Sc": 1.61, "Ru": -0.59, "Sn": 0.34, "B": -0.31}, "charges_of_unlike_sites_e": {"Ru1": -0.44, "Ru2": -0.63}, "mean_basin_volumes_Å3": {"Sc": 10.0, "Ru": 17.2, "Sn": 16.0, "B": 7.9}}, "ground_state": {"method": "r²SCAN", "program": "our DFT code", "energy_above_hull_meV_per_atom": 22, "magnetic_order": "none"}, "run_times": {"this_property": ["Our DFT code, r²SCAN single point with Bader charges (20 atoms, 324 k-points): 26 s on 16 vCPUs (AMD EPYC)."]}}